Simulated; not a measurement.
{"formula": "C20H20AgF6N4Sb", "space_group": "I-4", "property": "Bader charges", "method": {"name": "r²SCAN+rVV10, with Bader's analysis of the density", "program": "our DFT code", "known_error": "In our tests on over 100 crystals, our DFT code's and VASP's mean charges of an element differed by 0.01 e in the median, and by about 0.3 e at most, in perchlorates, where our DFT code's match a calculation with all the electrons."}, "notes": ["Sites are numbered by element in the order of the structure's list, and are given only where an element's atoms differ by 0.05 e or more.", "A Bader charge is not an oxidation state: in a salt it's usually smaller, and in an alloy it also counts how the atoms share the space.", "Our own script averages the atoms' charges, and gives any maximum of the density on a bond between two like atoms of a non-metal or metalloid to those atoms.", "The values leave out spin–orbit coupling.", "The remaining notes are on the crystal's structure and ground state.", "r²SCAN+rVV10 puts Cu's and Ag's filled d levels too high, so such a compound's gap is typically 0.6 to 1.1 eV too narrow, and can close."], "structure": {"cell": {"a": 13.199, "c": 6.405}, "sites": [["Ag", "2a", 0, 0, 0], ["Sb", "2c", 0, 0.5, 0.25], ["C", "8g", 0.062, 0.218, 0.8234], ["C", "8g", 0.0911, 0.8544, 0.3517], ["C", "8g", 0.1, 0.2914, 0.6898], ["C", "8g", 0.1641, 0.2616, 0.5286], ["C", "8g", 0.1596, 0.8121, 0.4909], ["N", "8g", 0.0833, 0.1191, 0.8028], ["H", "8g", 0.0124, 0.2385, 0.952], ["H", "8g", 0.0109, 0.8376, 0.3629], ["H", "8g", 0.0789, 0.3699, 0.712], ["H", "8g", 0.1326, 0.7616, 0.6116], ["H", "8g", 0.1942, 0.317, 0.4198], ["F", "4f", 0, 0.5, 0.5452], ["F", "8g", 0.0212, 0.6421, 0.247]], "relaxed_in": "r²SCAN+rVV10", "starting_structure": "a measured one from the Crystallography Open Database"}, "values": {"mean_charges_e": {"Ag": 0.61, "Sb": 3.39, "C": 0.19, "N": -1.31, "H": 0.09, "F": -0.73}, "charges_of_unlike_sites_e": {"C1": 0.52, "C2": 0.54, "C3": -0.03, "C4": -0.04, "C5": -0.03}, "mean_basin_volumes_Å3": {"Ag": 23.8, "Sb": 8.2, "C": 11.1, "N": 14.8, "H": 6.5, "F": 16.6}}, "ground_state": {"method": "r²SCAN+rVV10", "program": "our DFT code", "energy_above_hull_meV_per_atom": 238, "magnetic_order": "none"}, "notes_on_the_results": {"notes": ["The basins leave out 3% of the cell, where the density is under 0.001 electrons per bohr³."]}, "run_times": {"this_property": ["Our DFT code, r²SCAN+rVV10 single point with Bader charges (52 atoms, 81 k-points): 46 s on 16 vCPUs (Intel Xeon)."]}}